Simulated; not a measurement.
{"formula": "Sb2O3", "space_group": "P2_12_12_1", "property": "Bader charges", "method": {"name": "r²SCAN, with Bader's analysis of the density", "program": "our DFT code", "known_error": "In our tests on over 100 crystals, our DFT code's and VASP's mean charges of an element differed by 0.01 e in the median, and by about 0.3 e at most, in perchlorates, where our DFT code's match a calculation with all the electrons."}, "notes": ["A Bader charge is not an oxidation state: in a salt it's usually smaller, and in an alloy it also counts how the atoms share the space.", "Our own script averages the atoms' charges, and gives any maximum of the density on a bond between two like atoms of a non-metal or metalloid to those atoms.", "The values leave out spin–orbit coupling.", "The remaining notes are on the crystal's structure and ground state.", "The measured crystal that matches it was made under high pressure, and may be only metastable at normal pressure.", "A real form can lie above another if it is made at high pressure or temperature. DFT can also misrank two forms, as r²SCAN puts rutile above anatase, and hcp Co above bcc.", "The gap in r²SCAN is typically 20 to 30% too narrow, by our tests."], "values": {"mean_charges_e": {"Sb": 1.96, "O": -1.3}, "mean_basin_volumes_Å3": {"Sb": 20.9, "O": 15.0}}, "structure": {"cell": {"a": 7.612, "b": 7.719, "c": 11.809}, "sites": [["Sb", "4a", 0.0079, 0.0119, 0.243], ["Sb", "4a", 0.0377, 0.566, 0.7617], ["Sb", "4a", 0.2312, 0.2421, 0.0168], ["Sb", "4a", 0.222, 0.2904, 0.4851], ["O", "4a", 0.0146, 0.3598, 0.3922], ["O", "4a", 0.0654, 0.6848, 0.614], ["O", "4a", 0.0613, 0.2188, 0.1432], ["O", "4a", 0.1358, 0.7649, 0.8504], ["O", "4a", 0.1556, 0.4831, 0.9905], ["O", "4a", 0.2555, 0.4275, 0.7474]], "relaxed_in": "r²SCAN", "starting_structure": "a calculated one from the Materials Project"}, "ground_state": {"method": "r²SCAN", "program": "our DFT code", "energy_above_hull_meV_per_atom": 33, "magnetic_order": "none"}, "notes_on_the_results": {"notes": ["The remaining notes are on the crystal's structure and ground state.", "The crystal lies 33 meV per atom above another structure of this formula, a measured one (COD 9007609) in space group Fd-3m, made of separate Sb₄O₆ molecules."]}, "run_times": {"this_property": ["Our DFT code, r²SCAN single point with Bader charges (40 atoms, 72 k-points): 42 s on 16 vCPUs (AMD EPYC)."]}}